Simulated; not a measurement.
{"series": "Pt(MeCp)(CH2)(CH3)2* → Pt(MeCp)(CH3)2* + CH2* (MeCp is methylcyclopentadienyl, C6H7), on the clean faces of conductors", "what_changes": "the face", "about": "These values are gathered from the members' own records, and the series may have further members that aren't given here. A pair of members is compared in the methods that have both. The methods disagree on it if two put it in opposite orders, each by more than any stated margin, and it's otherwise too close to tell if one is within that margin. Signs are counted likewise. A percentage is null where the mean size is within the margin. Agreement between methods doesn't show that they're right.", "quantities": [{"quantity": "the reaction's energy, in eV", "methods_and_checks": ["Plane-wave PAW DFT. rev-vdW-DF2 made the structures and vibrations, from starts that learned potentials proposed, and r²SCAN+rVV10, optB88-vdW and RPBE are single points on those structures. optB88-vdW is close kin to rev-vdW-DF2, so their agreement shows little, and RPBE has no dispersion, so it binds large fragments too weakly. A star marks what is adsorbed. Each fragment is alone in its cell on a clean face, where a film that grows is crowded and rough. Energies are electronic, with no zero-point energy unless they say so. Against 9 binding energies of H, O and small molecules on Ru, Rh and Ir, derived from measurements, the mean absolute error was 0.33 eV (29% of the mean size) in rev-vdW-DF2, 0.49 (43%) in r²SCAN+rVV10, 0.33 (29%) in optB88-vdW and 0.29 (25%) in RPBE. In rev-vdW-DF2, all of them were too strong. RPBE's error is mostly that of NH₃ and two alkanes, which it binds too weakly or not at all. In rev-vdW-DF2, 7 differences between them of over 0.2 eV (0.61 on average) were 25% off, and 100% had the right sign. So rev-vdW-DF2 missed our pass mark (0.2 eV and 25%, with differences under 50% off and 85% right in sign). Trends between faces are barely tested. No measured case had a halogen, a precursor or a large ligand, or was on Mo or a compound. In all 26 whole reactions that were checked against tabulated enthalpies (of metal halides, carbonyls and RuO₄), all four methods put the way from the gaseous precursor to the film too far uphill, by a mean 1.6 to 1.9 eV a molecule (47% to 57% of the mean size). Their spread doesn't show this error, and how it's shared among the steps is unknown."], "members": [{"member": "Pt(111)", "note": "Pt(MeCp)(CH2)(CH3)2* has a ring that lies on the slab, and holds its Pt by only one carbon, so it's well on the way to splitting. Pt(MeCp)(CH3)2* has a ring that lies on the slab, and holds its Pt by only one carbon, so it's well on the way to splitting.", "rev-vdW-DF2": -0.48, "r²SCAN+rVV10": -0.6, "optB88-vdW": -0.44, "RPBE": -0.53}, {"member": "PtSi(011)", "rev-vdW-DF2": -0.17, "r²SCAN+rVV10": -0.13, "optB88-vdW": -0.12, "RPBE": -0.2}], "agreement": {"margin": 0.05, "all methods but RPBE": {"on_each_member's_sign": {"agree": 2, "disagree": 0}, "on_each_pair's_order": {"agree": 1, "disagree": 0}}, "all methods": {"on_each_member's_sign": {"agree": 2, "disagree": 0}, "on_each_pair's_order": {"agree": 1, "disagree": 0}}, "r²SCAN+rVV10 against rev-vdW-DF2": {"on_each_member's_sign": {"agree": 2, "disagree": 0}, "on_each_pair's_order": {"agree": 1, "disagree": 0}, "mean_difference": -0.04, "mean_absolute_difference_as_percent_of_the_mean_size": 24.6, "mean_absolute_difference_in_changes_between_members_as_percent_of_their_mean_size": 51.6}, "optB88-vdW against rev-vdW-DF2": {"on_each_member's_sign": {"agree": 2, "disagree": 0}, "on_each_pair's_order": {"agree": 1, "disagree": 0}, "mean_difference": 0.045, "mean_absolute_difference_as_percent_of_the_mean_size": 13.8, "mean_absolute_difference_in_changes_between_members_as_percent_of_their_mean_size": 3.2}, "RPBE against rev-vdW-DF2": {"on_each_member's_sign": {"agree": 2, "disagree": 0}, "on_each_pair's_order": {"agree": 1, "disagree": 0}, "mean_difference": -0.04, "mean_absolute_difference_as_percent_of_the_mean_size": 12.3, "mean_absolute_difference_in_changes_between_members_as_percent_of_their_mean_size": 6.5}}}, {"quantity": "the barrier, as the rise from the reactants to the highest of them, the top and the products, in eV", "methods_and_checks": ["Plane-wave PAW DFT. rev-vdW-DF2 made the structures and vibrations, from starts that learned potentials proposed, and r²SCAN+rVV10, optB88-vdW and RPBE are single points on those structures. optB88-vdW is close kin to rev-vdW-DF2, so their agreement shows little, and RPBE has no dispersion, so it binds large fragments too weakly. A star marks what is adsorbed. Each fragment is alone in its cell on a clean face, where a film that grows is crowded and rough. Energies are electronic, with no zero-point energy unless they say so. Against 15 barriers of small molecules on Ru, Rh, Ir and NiAl, derived from measurements (three are those of functionals that match molecular beams, one of them RPBE), the mean absolute error was 0.41 eV (46% of the mean size) in rev-vdW-DF2, 0.50 (55%) in r²SCAN+rVV10, 0.35 (39%) in optB88-vdW and 0.16 (18%) in RPBE. On average rev-vdW-DF2 put the 7 from the gas 0.56 eV (77%) too low, the 5 splittings on the surface 0.29 eV (31%) too low and the 3 recombinations 0.28 eV (22%) too high. In rev-vdW-DF2, 29 differences between them of over 0.2 eV (0.87 on average) were 58% off, and 86% had the right sign. So rev-vdW-DF2 missed our pass mark (0.2 eV and 25%, with differences under 50% off and 85% right in sign). RPBE met it. Trends between faces are barely tested. No measured case had a halogen, a precursor or a large ligand, or was on Mo or a silicide. In all 26 whole reactions that were checked against tabulated enthalpies (of metal halides, carbonyls and RuO₄), all four methods put the way from the gaseous precursor to the film too far uphill, by a mean 1.6 to 1.9 eV a molecule (47% to 57% of the mean size). Their spread doesn't show this error, and how it's shared among the steps is unknown."], "members": [{"member": "Pt(111)", "note": "Pt(MeCp)(CH2)(CH3)2* has a ring that lies on the slab, and holds its Pt by only one carbon, so it's well on the way to splitting. Pt(MeCp)(CH3)2* has a ring that lies on the slab, and holds its Pt by only one carbon, so it's well on the way to splitting.", "rev-vdW-DF2": 0.22, "r²SCAN+rVV10": 0.2, "optB88-vdW": 0.28, "RPBE": 0.26}, {"member": "PtSi(011)", "rev-vdW-DF2": 0.61, "r²SCAN+rVV10": 0.67, "optB88-vdW": 0.6, "RPBE": 0.65}], "agreement": {"margin": 0.05, "all methods but RPBE": {"on_each_member's_sign": {"agree": 2, "disagree": 0}, "on_each_pair's_order": {"agree": 1, "disagree": 0}}, "all methods": {"on_each_member's_sign": {"agree": 2, "disagree": 0}, "on_each_pair's_order": {"agree": 1, "disagree": 0}}, "r²SCAN+rVV10 against rev-vdW-DF2": {"on_each_member's_sign": {"agree": 2, "disagree": 0}, "on_each_pair's_order": {"agree": 1, "disagree": 0}, "mean_difference": 0.02, "mean_absolute_difference_as_percent_of_the_mean_size": 9.6, "mean_absolute_difference_in_changes_between_members_as_percent_of_their_mean_size": 20.5}, "optB88-vdW against rev-vdW-DF2": {"on_each_member's_sign": {"agree": 2, "disagree": 0}, "on_each_pair's_order": {"agree": 1, "disagree": 0}, "mean_difference": 0.025, "mean_absolute_difference_as_percent_of_the_mean_size": 8.4, "mean_absolute_difference_in_changes_between_members_as_percent_of_their_mean_size": 17.9}, "RPBE against rev-vdW-DF2": {"on_each_member's_sign": {"agree": 2, "disagree": 0}, "on_each_pair's_order": {"agree": 1, "disagree": 0}, "mean_difference": 0.04, "mean_absolute_difference_as_percent_of_the_mean_size": 9.6, "mean_absolute_difference_in_changes_between_members_as_percent_of_their_mean_size": 0.0}}}]}